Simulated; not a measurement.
{"formula": "MgHg2Cd2Te5", "space_group": "I-4m2", "property": "phonon spectrum", "method": {"name": "harmonic phonons by finite displacements in r²SCAN+rVV10", "program": "Our DFT code for the forces and phonopy 4.13 for the interpolation, with our own scripts for the force constants and sums", "known_error": "In our tests of r²SCAN, 11 of 136 crystals with a measured structure had an imaginary mode, and in 7 crystals whose lowest mode was at 20i to 73i cm⁻¹, VASP's lay within 9 cm⁻¹ of it."}, "notes": ["The force constants are from frozen waves at 4 distinct wavevectors, on a superlattice that is at least 9 Å across.", "The LO–TO splitting is from Born charges and ε∞ found by perturbation theory in our DFT code with r²SCAN.", "The optical frequencies at Γ are without the shift of the longitudinal modes.", "The dispersion's lines are in the reciprocal axes of the conventional cell, and run from Γ up to the wave that doubles the primitive cell. A point with * is interpolated, which is least sure for the lowest branches, and can make a real mode imaginary. At ζ = 0 the longitudinal modes have their shift for that direction. On a superlattice under 10 Å across, a low mode with * can be off by half or more, as one was in our test of HfVGe. Here the interpolation may well make the lowest modes too soft.", "A negative frequency is an imaginary one.", "Wavevectors q are in the reciprocal axes of the conventional cell.", "The values leave out spin–orbit coupling.", "The remaining notes are on the crystal's structure and ground state.", "The ground state's two gaps alone don't show whether spin–orbit coupling has inverted the bands.", "Without spin–orbit coupling, a narrow gap in r²SCAN+rVV10 of a compound of Sb, Te, Hg or Tl can be too wide as well as too narrow.", "With spin–orbit coupling a gap in r²SCAN+rVV10 is usually too narrow, unless the bands are inverted, so it needn't be nearer the real one than the gap without."], "caution": "Some of these results are doubtful; see the notes after them.", "structure": {"cell": {"a": 4.606, "c": 32.434}, "sites": [["Mg", "2a", 0, 0, 0], ["Hg", "4e", 0, 0, 0.1997], ["Cd", "4e", 0, 0, 0.401], ["Te", "2c", 0, 0.5, 0.25], ["Te", "4f", 0, 0.5, 0.0484], ["Te", "4f", 0, 0.5, 0.6491]], "relaxed_in": "r²SCAN+rVV10", "starting_structure": "a calculated one, made by putting other elements into a structure from the Materials Project or the Crystallography Open Database and relaxing it with the learned potential PET-OMat"}, "values": {"has_imaginary_modes": null, "highest_frequency_cm-1": 280, "optical_frequencies_at_gamma_cm-1": [16, 16, 24, 24, 29, 29, 43, 43, 55, 59, 91, 115, 115, 118, 125, 128, 128, 130, 141, 141, 144, 147, 147, 157, 243, 243, 269], "highest_longitudinal_frequency_at_gamma_cm-1": 280, "frequencies_at_zone_boundary_cm-1": {"q = (1/2, 1/2, 0)": [14, 15, 18, 25, 34, 35, 40, 50, 51, 62, 88, 103, 105, 119, 122, 126, 127, 129, 136, 138, 138, 139, 139, 144, 146, 151, 153, 230, 255, 255], "q = (0, 0, 1)": [14, 14, 16, 16, 20, 20, 26, 29, 29, 33, 43, 43, 79, 81, 115, 115, 120, 128, 128, 128, 134, 141, 141, 147, 147, 154, 157, 243, 243, 280], "q = (1/2, 0, 1/2)": [18, 19, 21, 25, 28, 31, 33, 40, 43, 48, 76, 83, 90, 107, 111, 121, 122, 128, 129, 134, 138, 141, 141, 143, 146, 149, 153, 244, 246, 258]}, "dispersion_cm-1": {"(ζ, 0, 0)": {"ζ = 0": [0, 0, 0, 16, 16, 24, 25, 29, 29, 43, 43, 55, 59, 91, 115, 118, 125, 126, 128, 128, 130, 141, 143, 144, 147, 154, 157, 243, 250, 269], "ζ = 1/2*": [18, 19, 21, 24, 28, 31, 33, 41, 42, 48, 76, 83, 90, 107, 111, 121, 122, 128, 129, 135, 138, 141, 141, 143, 146, 149, 153, 245, 246, 258], "ζ = 1": [14, 14, 16, 16, 20, 20, 26, 29, 29, 33, 43, 43, 79, 81, 115, 115, 120, 128, 128, 128, 134, 141, 141, 147, 147, 154, 157, 243, 243, 280]}, "(ζ, ζ, 0)": {"ζ = 0": [0, 0, 0, 16, 16, 24, 25, 29, 29, 43, 43, 55, 59, 91, 115, 118, 125, 126, 128, 128, 130, 141, 143, 144, 147, 154, 157, 243, 250, 269], "ζ = 1/4*": [-22, 12, 18, 30, 33, 34, 46, 47, 56, 65, 67, 79, 81, 97, 116, 123, 127, 128, 129, 130, 134, 137, 143, 146, 149, 151, 152, 243, 251, 255], "ζ = 1/2": [14, 15, 18, 25, 34, 35, 40, 50, 51, 62, 88, 103, 105, 119, 122, 126, 127, 129, 136, 138, 138, 139, 139, 144, 146, 151, 153, 230, 255, 255]}, "(0, 0, ζ)": {"ζ = 0": [0, 0, 0, 16, 16, 24, 24, 29, 29, 43, 43, 55, 59, 91, 115, 115, 118, 128, 128, 130, 134, 141, 141, 147, 147, 154, 157, 243, 243, 280], "ζ = 1/2*": [9, 9, 15, 16, 16, 22, 22, 29, 29, 43, 43, 44, 70, 88, 115, 115, 119, 128, 128, 129, 134, 141, 141, 147, 147, 154, 157, 243, 243, 280], "ζ = 1": [14, 14, 16, 16, 20, 20, 26, 29, 29, 33, 43, 43, 79, 81, 115, 115, 120, 128, 128, 128, 134, 141, 141, 147, 147, 154, 157, 243, 243, 280]}}, "density_of_states": {"bin_width_cm-1": 20, "percent_of_modes": [6, 15, 10, 5, 6, 6, 22, 17, 0, 0, 0, 1, 9, 0], "percent_imaginary": 2.1}, "mean_frequency_cm-1": null, "zero_point_energy_meV_per_atom": null, "vibrational_entropy_J_per_K_mol_atoms": null, "isochoric_heat_capacity_J_per_K_mol_atoms": null}, "ground_state": {"method": "r²SCAN+rVV10", "program": "our DFT code", "energy_above_hull_meV_per_atom": 4, "magnetic_order": "none"}, "notes_on_the_results": {"notes": ["It isn't settled whether any mode is imaginary. Although no mode is imaginary at the wavevectors that were calculated, the interpolation makes 2.1% of the modes between them imaginary, down to 22i cm⁻¹. Calculated directly at q = (1/3, 1/3, 0), where it gave 21i, the lowest mode is 19 cm⁻¹. The interpolation dips at q = (1/6, 1/6, 2/3) too, where there is no direct result.", "The zone's boundary is listed only where a wave doubles the cell. The softest mode there has 79% of its kinetic energy on Hg and 21% on Te. Hg moves furthest.", "The sums over the modes don't count as values, since they need every mode to be real, which is in doubt. With every imaginary mode, which is 2.1% of all, taken as a real one of the same size, the sums over the zone give a mean frequency of 106 cm⁻¹, a zero-point energy of 19.7 meV per atom, and at 298 K an entropy of 49.1 and a heat capacity of 24.2 J/(K·mol of atoms). The lowest gap in the spectrum runs from 157 to 230 cm⁻¹."]}, "run_times": {"this_property": ["Our DFT code, r²SCAN+rVV10 single point, 2 runs (10 atoms): 58 s (200 k-points) and 60 s (243 k-points) on 4 vCPUs (AMD EPYC).", "Our DFT code, r²SCAN+rVV10 single point, 63 runs: from 25 s (10 atoms, 200 k-points) to 4.8 min (30 atoms, 81 k-points) on 16 vCPUs, summing to 97 min.", "Our DFT code, r²SCAN DFPT permittivity and Born charges with their ground state (10 atoms, 128 k-points, further k-points of its own for the field's response): 2.3 min on 4 vCPUs (AMD EPYC 9R45).", "phonopy, phonon spectrum and thermal properties from given force constants (10 atoms): 2 s on 4 vCPUs (Intel Xeon).", "phonopy, phonon density of states from given force constants (10 atoms): 2 s on 4 vCPUs (Intel Xeon).", "phonopy, phonon dispersion from given force constants (10 atoms): 2 s on 4 vCPUs (Intel Xeon).", "Together these used 26 vCPU-hours."]}}